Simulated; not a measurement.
{"formula": "Zr3O3N2", "space_group": "Cmc2_1", "property": "Bader charges", "method": {"name": "r²SCAN, with Bader's analysis of the density", "program": "our DFT code", "known_error": "In our tests on over 100 crystals, our DFT code's and VASP's mean charges of an element differed by 0.01 e in the median, and by about 0.3 e at most, in perchlorates, where our DFT code's match a calculation with all the electrons."}, "notes": ["Sites are numbered by element in the order of the structure's list, and are given only where an element's atoms differ by 0.05 e or more.", "A Bader charge is not an oxidation state: in a salt it's usually smaller, and in an alloy it also counts how the atoms share the space.", "Our own script averages the atoms' charges, and gives any maximum of the density on a bond between two like atoms of a non-metal or metalloid to those atoms.", "The remaining notes are on the crystal's structure and ground state.", "The gap in r²SCAN is typically 20 to 30% too narrow, by our tests."], "values": {"mean_charges_e": {"Zr": 2.53, "O": -1.38, "N": -1.72}, "charges_of_unlike_sites_e": {"Zr1": 2.55, "Zr2": 2.46, "Zr3": 2.58, "N1": -1.67, "N2": -1.77}, "mean_basin_volumes_Å3": {"Zr": 11.0, "O": 15.3, "N": 17.9}}, "structure": {"cell": {"a": 3.966, "b": 10.741, "c": 10.794}, "sites": [["Zr", "4a", 0, 0.1352, 0], ["Zr", "4a", 0, 0.1372, 0.3839], ["Zr", "4a", 0, 0.1841, 0.69], ["O", "4a", 0, 0.0433, 0.822], ["O", "4a", 0, 0.245, 0.1793], ["O", "4a", 0, 0.308, 0.5203], ["N", "4a", 0, 0.048, 0.5524], ["N", "4a", 0, 0.2924, 0.8636]], "relaxed_in": "r²SCAN", "starting_structure": "a calculated one from the Materials Project"}, "ground_state": {"method": "r²SCAN", "program": "our DFT code", "energy_above_hull_meV_per_atom": 67, "magnetic_order": "none"}, "notes_on_the_results": {"notes": ["The remaining notes are on the crystal's structure and ground state.", "Another structure of this formula, one from the Materials Project in space group Cm, lies 64 meV per atom below the crystal."]}, "run_times": {"this_property": ["Our DFT code, r²SCAN single point with Bader charges (16 atoms, 180 k-points): 36 s on 4 vCPUs (AMD EPYC)."]}}